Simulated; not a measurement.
{"formula": "La2CoGe2", "space_group": "C2/m", "property": "magnetic moments under pressure", "method": {"name": "r²SCAN, from cells of slightly less and more volume with the shape and atoms relaxed, at 0 K", "program": "dft", "known_error": "In our tests of r²SCAN on three strongly magnetic metals, the net moment's fall with pressure was within 12% of the measured one in two of them, but three times too small in YFe₂, and in 29 crystals whose d ln m/d ln V was 1 or more, another meta-GGA found no magnetic order in half, and typically differed by a factor of two in the rest."}, "notes": ["The remaining notes are on the crystal's structure and ground state.", "r²SCAN puts the magnetic metals Cr, Fe and Co too low in energy beside many of their compounds, so one that has been made can seem unstable, most of all where that element is among its competing phases.", "A non-collinear magnetic order, of which none was calculated, may be lower.", "r²SCAN can give a metal moments that are too large, or that the real one lacks, and can choose the wrong order."], "caution": "The crystal's structure or ground state is in some doubt; see the notes after the results.", "values": {"log_moment_slope_with_log_volume": 0.95, "hydrostatic_bulk_modulus_GPa": 65.6}, "structure": {"cell": {"a": 11.271, "b": 4.337, "c": 11.088, "beta": 118.93}, "sites": [["La", "4i", 0.1067, 0, 0.402], ["La", "4i", 0.2987, 0, 0.8557], ["Co", "4i", 0.4548, 0, 0.1991], ["Ge", "4i", 0.0485, 0, 0.915], ["Ge", "4i", 0.3911, 0, 0.3797]], "relaxed_in": "r²SCAN", "starting_structure": "a calculated one from the Alexandria database"}, "ground_state": {"method": "r²SCAN", "program": "dft", "energy_above_hull_meV_per_atom": 64, "magnetic_order": "antiferromagnetic"}, "notes_on_the_results": {"notes": ["With 2% less and more volume (steps of 0.02 in ln V), and the shape and atoms relaxed, in the same magnetic order, the pressure changes by +1.36 and −1.26 GPa, which is a bulk modulus of 65.6 GPa. Each 1% of volume changes a by 0.35%, b by 0.31% and c by 0.23%, and the angles too.", "The integral of the spin density's size, which is 0.47 μB per atom, changes by −1.97% when squeezed and by +1.83% when stretched, so d ln m/d ln V is 0.95.", "The remaining notes are on the crystal's structure and ground state.", "In its magnetic order, a distortion shifts atoms by up to 0.01 Å, which is averaged out in the structure that is given."]}, "run_times": {"this_property": ["r²SCAN relaxation in a fixed cell, 9 runs (20 atoms, 240 k-points, spin-polarised): from 2.6 min (1 step) to 10 min (4 steps) on 16 vCPUs, summing to 61 min."]}}